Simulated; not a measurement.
{"formula": "CaI2", "space_group": "P-3m1", "property": "the cohesive energy", "method": {"name": "diffusion Monte Carlo on cohesion, starting from the crystal as relaxed in r²SCAN+rVV10", "program": "QMCPACK 4.4.0; Quantum ESPRESSO 7.5", "as_run": ["QMCPACK calculated the energy by diffusion Monte Carlo, with the nodes of LDA's orbitals, for the structure that r²SCAN+rVV10 relaxed, and moved no atom."], "by_quantity": ["cohesive energy: diffusion Monte Carlo"], "in_general": "Fixed-node diffusion Monte Carlo on LDA's orbitals with ccECP pseudopotentials, extrapolated from two supercells and two time steps, without vibrations or spin–orbit coupling. In our tests this set-up missed twelve simple crystals' measurements without zero-point energy (Goldzak et al., 2022) by 0.05 eV per atom on average and 0.12 at most. r²SCAN's average was 0.06. This set-up missed some compounds of Ti or later groups' metals by up to 0.8. Quantum ESPRESSO gives the crystal's orbitals and size corrections, and QMCPACK its energy. The free atoms are QMCPACK's on PySCF's orbitals, or PySCF's alone for H, Li, Be, Na and Mg. Our own scripts extrapolate the energies.", "caveats": ["Spin–orbit coupling, which is left out, lowers the free atoms by about 0.21 eV per atom, by measured or calculated levels, so the cohesive energy of CaI₂ is too high by up to about that much, here and in a functional alike.", "The error is that of the walks' statistics and of the extrapolation from two supercells to an endless crystal, with an allowance for the fixed nodes and the pseudopotentials. That allowance, 0.06 eV per atom, mostly cancels between two forms of one formula. But a run scatters by about 0.02, or about its statistical error where that is larger, and such scatter doesn't cancel."]}, "notes": ["QMCPACK calculated the energy by diffusion Monte Carlo, with the nodes of LDA's orbitals, for the structure that r²SCAN+rVV10 relaxed, and moved no atom.", "The error is that of the walks' statistics and of the extrapolation from two supercells to an endless crystal, with an allowance for the fixed nodes and the pseudopotentials. That allowance, 0.06 eV per atom, mostly cancels between two forms of one formula. But a run scatters by about 0.02, or about its statistical error where that is larger, and such scatter doesn't cancel. The statistical error is a chosen aim, which longer walks would lower."], "structure": {"cell": {"a": 4.468, "c": 6.973}, "sites": [["Ca", "1a", 0, 0, 0], ["I", "2d", "1/3", "2/3", 0.2541]], "relaxed_in": "r²SCAN+rVV10", "starting_structure": "a calculated one from the Materials Project"}, "values": {"cohesive_energy_by_diffusion_Monte_Carlo_in_eV_per_atom": 3.41, "correction_by_diffusion_Monte_Carlo_to_the_cohesive_energy_in_eV_per_atom": -0.15}, "notes_on_the_results": {"notes": ["Cohesive energy by diffusion Monte Carlo: 3.41 ± 0.07 eV per atom, from free atoms with the same pseudopotentials, without zero-point motion.", "r²SCAN+rVV10 itself gives 3.56 eV per atom, so the correction by diffusion Monte Carlo is −0.15 ± 0.07.", "The walks were in supercells of 9 and 36 atoms at a time step of 0.025 Ha⁻¹, and in the smaller at 0.05 too. Their cohesive energies were first corrected in LDA, by +0.028 and +0.003 eV per atom for their k-points, and by −0.539 and −0.135 for their size, after Kwee, Zhang and Krakauer (2008). The extrapolation to an endless crystal then changes the larger's by +0.026, and that to no time step by −0.012. The walks' statistics alone give an error of 0.020. Spin–orbit coupling, which is left out, lowers the free atoms by about 0.21 eV per atom, by measured or calculated levels, so the cohesive energy of CaI₂ is too high by up to about that much, here and in a functional alike."], "on_the_method": {"uncertainty_of_the_calculation": {"cohesive energy": "0.07 eV per atom"}}}, "run_times": {"this_calculation": ["Quantum ESPRESSO, LDA ground states without and with the KZK finite-size correction (3 atoms, 144 k-points, 350 Ry cutoff): 2.2 min on 16 vCPUs (AMD EPYC)."]}}